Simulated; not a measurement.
{"formula": "Rb4AgZn3F12", "space_group": "Im-3m", "property": "relaxed structure and formation energy", "method": {"name": "r²SCAN", "program": "dft", "known_error": "On oxides and halides in our tests, it missed measured formation enthalpies by 0.07 eV per atom and volumes by 1% on average. Its competing phases and elements may have used any of our builds. Put on one zero, their energies agreed within 0.13 meV per atom in nine of ten, but about one magnetic run in fifty ended in another state."}, "notes": ["A learned potential took the relaxation's first steps, and DFT finished it. No distortion of lower symmetry was looked for, except any that an order of spins or orbitals brings, so the crystal may be unstable against one.", "The hull is built from a list of measured and predicted phases of these elements, in the same method. Most of those were relaxed by a learned potential and then loosely by DFT, which in a few left the potential's cell as it was.", "In our tests the cohesive energies of 22 transition metals missed by 0.4 eV per atom on average, and a compound carries its elements' errors in proportion.", "The states at the Fermi level are averaged over about 0.1 eV.", "A label such as F1 counts that element's sites, in the structure's order.", "The formation energy is relative to bcc Rb, fcc Ag, hcp Zn and F₂ molecules.", "Our list of phases has no other structure of this formula, so none was compared.", "Without a U, r²SCAN can turn an insulating oxide or halide with moments into a metal.", "r²SCAN can give a metal moments that are too large, or that the real one lacks, and can choose the wrong order."], "caution": "Some of these results are doubtful; see the notes after them.", "values": {"formation_energy_eV_per_atom": -2.611, "energy_above_hull_meV_per_atom": 19, "cohesive_energy_eV_per_atom": 3.65, "band_gap_eV": 0.0, "states_at_fermi_level_per_eV_per_atom": 0.24, "unenhanced_sommerfeld_coefficient_mJ_per_K2_per_mol_of_atoms": 0.56, "density_g_per_cm3": 4.98, "volume_Å3_per_atom": 14.55, "magnetic_order": "ferromagnetic", "kind_of_order_is_decided_in_this_method": false, "net_moment_μB_per_formula_unit": 1.0, "dimensions_of_bonding": 3, "is_polar": false, "nearest_neighbours_Å": {"Zn–F": 1.95, "Ag–F": 2.22, "Rb–F": 2.95}, "neighbours": {"Rb": "12 F (6 at 2.95 and 6 at 2.96 Å) [RbF₁₂ cuboctahedron]", "Ag": "6 F at 2.22 Å [AgF₆ octahedron]", "Zn": "6 F (2 at 1.95 and 4 at 2.09 Å) [ZnF₆ octahedron]", "F1": "2 Zn at 2.09 Å (180° apart) and 4 Rb at 2.95 Å", "F2": "1 Zn at 1.95 Å, 1 Ag at 2.22 Å (Zn–F–Ag 180°) and 4 Rb at 2.96 Å"}, "shortest_distances_of_other_pairs_Å": {"Rb–Ag": 3.62, "Rb–Zn": 3.62}, "lowest_mixture_of_other_formulas": [{"formula": "RbZnF3", "space_group": "Pm-3m", "share_of_atoms": 0.75, "formation_energy_eV_per_atom": -2.817, "structure_is_by_analogy": true}, {"formula": "RbAgF3", "space_group": "I4/mcm", "share_of_atoms": 0.25, "formation_energy_eV_per_atom": -2.067, "structure_is_from": "the Materials Project"}], "energy_above_that_mixture_meV_per_atom": 19}, "structure": {"cell": {"a": 8.35}, "sites": [["Rb", "8c", 0.25, 0.25, 0.25], ["Ag", "2a", 0, 0, 0], ["Zn", "6b", 0, 0.5, 0.5], ["F", "12d", 0.25, 0, 0.5], ["F", "12e", 0.2659, 0, 0]], "relaxed_in": "r²SCAN", "before_relaxation": {"source": "a calculated one from the Alexandria database", "space_group": "Im-3m", "cell": {"a": 8.517}, "sites": [["Rb", "8c", 0.25, 0.25, 0.25], ["Ag", "2a", 0, 0, 0], ["Zn", "6b", 0, 0.5, 0.5], ["F", "12d", 0.25, 0, 0.5], ["F", "12e", 0.2661, 0, 0]]}}, "notes_on_the_results": {"notes": ["Through its 6 F, Ag shares corners with 6 Zn. Through its 6 F, Zn shares corners with 2 Ag and 4 Zn (Zn–F–Zn 180°). That count leaves out Rb.", "The magnetic order is undecided, since the lowest states are too close to rank with confidence.", "The Ag ions lie on a symmetry axis and, by a rough count from the net moment, may have their d level partly filled. Uniform strains that split it led to no clearly lower state, but no run started from a Jahn–Teller distortion that alternates from ion to ion. So r²SCAN could have missed a gap that needs such a distortion, or an order of the orbitals or charges.", "Its Fermi level lies about 0.3 eV below a gap of about 3.6 eV, with 1 hole between them for every 20 atoms. A functional without exact exchange, or a high symmetry, can spread out a carrier that the real crystal traps."]}, "run_times": {"relaxation_and_ground_state": ["The learned potential PET-MAD, first guess at the structure, which DFT may not use (20 atoms): 10 s on 4 vCPUs (AMD EPYC).", "r²SCAN single point, 8 runs: from 11 s (20 atoms, 4×4×4 k-mesh, light settings) to 30 s (40 atoms, 32 k-points, spin-polarised, light settings) on 4 vCPUs (Intel Xeon), summing to 2.9 min.", "r²SCAN single point, 6 runs (spin-polarised): from 13 s (20 atoms, 7×7×7 k-mesh) to 3.2 min (80 atoms, 128 k-points) on 16 vCPUs (Intel Xeon), summing to 5.0 min.", "r²SCAN relaxation (20 atoms, 5×5×5 k-mesh, spin-polarised, 4 steps): 20 s on 16 vCPUs (AMD EPYC).", "r²SCAN single point with band energies, 2 runs (20 atoms, 8×8×8 k-mesh, spin-polarised): 13 s (bands at 2 k-points) and 25 s (bands at 47 k-points) on 16 vCPUs (Intel Xeon).", "Together these used 1.8 vCPU-hours."]}}